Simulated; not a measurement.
{"formula": "ScCo6As4", "space_group": "P-6m2", "property": "relaxed structure and formation energy", "method": {"name": "r²SCAN", "program": "dft", "known_error": "On magnetic metals in our tests, it missed measured formation enthalpies by 0.08 eV per atom and volumes by 2% on average. Its competing phases and elements may have used any of our builds. Put on one zero, their energies agreed within 0.13 meV per atom in nine of ten, but about one magnetic run in fifty ended in another state."}, "notes": ["A learned potential took the relaxation's first steps, and DFT finished it. No distortion of lower symmetry was looked for, except any that an order of spins or orbitals brings, so the crystal may be unstable against one.", "The hull is built from a list of measured and predicted phases of these elements, in the same method. Most of those were relaxed by a learned potential and then loosely by DFT, which in a few left the potential's cell as it was.", "In our tests the cohesive energies of 22 transition metals missed by 0.4 eV per atom on average, and a compound carries its elements' errors in proportion.", "The states at the Fermi level are averaged over about 0.1 eV.", "A label such as Co1 counts that element's sites, in the structure's order.", "The formation energy is relative to hcp Sc (ferromagnetic in r²SCAN, unlike the real metal; the moments lower that metal by about 40 meV per Sc atom), ferromagnetic fcc Co (lower in r²SCAN than its usual form) and black As (not its usual form).", "Our list of phases has no other structure of this formula, so none was compared.", "r²SCAN puts the magnetic metals Cr, Fe and Co too low in energy beside many of their compounds, so one that has been made can seem unstable, most of all where that element is among its competing phases. In our tests, the formation energies of CoSb, Co₂P, Zr₂Co, HfCo₂, FeGe, FeSi and Cr₃Si lay about 0.1 to 0.2 eV per atom above measured ones, but those of Pt's alloys with Cr or Fe (CrPt₃, FePt, FePt₃ and Fe₃Pt) lay about as far below.", "A non-collinear magnetic order, of which none was calculated, may be lower.", "r²SCAN can give a metal moments that are too large, or that the real one lacks, and can choose the wrong order."], "caution": "Some of these results are doubtful; see the notes after them.", "values": {"formation_energy_eV_per_atom": -0.345, "energy_above_hull_meV_per_atom": 58, "cohesive_energy_eV_per_atom": 4.33, "band_gap_eV": 0.0, "states_at_fermi_level_per_eV_per_atom": 0.4, "unenhanced_sommerfeld_coefficient_mJ_per_K2_per_mol_of_atoms": 0.94, "density_g_per_cm3": 8.17, "volume_Å3_per_atom": 12.9, "magnetic_order": "antiferromagnetic", "kind_of_order_is_decided_in_this_method": true, "net_moment_μB_per_formula_unit": 0.0, "dimensions_of_bonding": 3, "is_polar": false, "nearest_neighbours_Å": {"Co–As": 2.27, "Sc–As": 2.81}, "neighbours": {"Sc": "6 As at 2.81 Å, 6 Co at 2.96 Å and 2 Sc at 3.58 Å [ScAs₆ trigonal prism; 6 more Co at 3.40 Å]", "Co1": "5 As (1 at 2.36 and 4 at 2.44 Å) and 6 Co (2 at 2.68 and 4 at 2.74 Å)", "Co2": "4 As (2 at 2.27 and 2 at 2.37 Å), 6 Co (2 at 2.67 and 4 at 2.74 Å) and 2 Sc at 2.96 Å [CoAs₄ tetrahedron, angles 99 to 112°]", "As1": "9 Co (3 at 2.36 and 6 at 2.37 Å)", "As2": "6 Co (2 at 2.27 and 4 at 2.44 Å) and 2 Sc at 2.81 Å"}, "lowest_mixture_of_other_formulas": [{"formula": "CoAs2", "space_group": "P2_1/c", "share_of_atoms": 0.409, "formation_energy_eV_per_atom": -0.277, "structure_is_from": "the Materials Project"}, {"formula": "Co", "share_of_atoms": 0.409}, {"formula": "ScAs", "space_group": "Fm-3m", "share_of_atoms": 0.182, "formation_energy_eV_per_atom": -1.593, "structure_is_from": "the Materials Project"}], "energy_above_that_mixture_meV_per_atom": 58}, "structure": {"cell": {"a": 6.761, "c": 3.585}, "sites": [["Sc", "1a", 0, 0, 0], ["Co", "3j", 0.5345, 0.4655, 0], ["Co", "3k", 0.2015, 0.7985, 0.5], ["As", "1c", "1/3", "2/3", 0], ["As", "3k", 0.8154, 0.1846, 0.5]], "relaxed_in": "r²SCAN", "before_relaxation": {"source": "a calculated one, made by putting other elements into a structure from the Materials Project or the Crystallography Open Database and relaxing it with the learned potential PET-OMat", "space_group": "P-6m2", "cell": {"a": 6.782, "c": 3.591}, "sites": [["Sc", "1a", 0, 0, 0], ["Co", "3j", 0.5351, 0.4649, 0], ["Co", "3k", 0.2008, 0.7992, 0.5], ["As", "1c", "1/3", "2/3", 0], ["As", "3k", 0.8136, 0.1864, 0.5]]}}, "notes_on_the_results": {"notes": ["Through its 6 As, Sc shares faces with 2 Sc, edges with 12 Co, and corners with 12 Co. Through its 5 As, Co1 shares edges with 2 Sc and 8 Co, and corners with 4 Sc and 12 Co (Co–As–Co 120 to 133°). Through its 4 As, Co2 shares edges with 2 Sc and 6 Co, and corners with 14 Co (Co–As–Co 99 to 142°).", "In its magnetic order, a distortion shifts atoms by up to 0.02 Å, which is averaged out in the structure that is given."]}, "run_times": {"relaxation_and_ground_state": ["The learned potential PET-OMat, first guess at the structure, which DFT may not use (11 atoms): 16 s on 4 vCPUs (Intel Xeon).", "r²SCAN single point (11 atoms, 112 k-points, spin-polarised): 15 s on 4 vCPUs (AMD EPYC 9R45).", "r²SCAN single point (11 atoms, 896 k-points, spin-polarised): 31 s on 16 vCPUs (Intel Xeon).", "r²SCAN relaxation (11 atoms, 396 k-points, spin-polarised, 5 steps): 82 s on 4 vCPUs (AMD EPYC).", "r²SCAN single point, 17 runs: from 9 s (11 atoms, 396 k-points, light settings) to 10 min (22 atoms, 216 k-points, spin-polarised, light settings) on 4 vCPUs, summing to 32 min.", "r²SCAN single point (11 atoms, 396 k-points, spin-polarised, light settings): 26 min on 4 vCPUs (AMD EPYC 7R43).", "r²SCAN relaxation (22 atoms, 162 k-points, spin-polarised, 5 steps): 3.1 min on 4 vCPUs (Intel Xeon 6975P-C).", "r²SCAN single point with band energies (22 atoms, 448 k-points, bands at 167 k-points, spin-polarised): 8 s on one H100 GPU.", "Together these used 4.4 vCPU-hours and 8 s of an H100."]}}